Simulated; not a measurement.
{"formula": "C20H18S2", "space_group": "Cmc2_1", "property": "Bader charges", "method": {"name": "r²SCAN+rVV10, with Bader's analysis of the density", "program": "our DFT code", "known_error": "In our tests on over 100 crystals, our DFT code's and VASP's mean charges of an element differed by 0.01 e in the median, and by about 0.3 e at most, in perchlorates, where our DFT code's match a calculation with all the electrons."}, "notes": ["Sites are numbered by element in the order of the structure's list, and are given only where an element's atoms differ by 0.05 e or more.", "A Bader charge is not an oxidation state: in a salt it's usually smaller, and in an alloy it also counts how the atoms share the space.", "Our own script averages the atoms' charges, and gives any maximum of the density on a bond between two like atoms of a non-metal or metalloid to those atoms.", "The remaining notes are on the crystal's structure and ground state.", "In a crystal of molecules, the gap in r²SCAN+rVV10 was typically 35 to 45% narrower than by G₀W₀ in our tests."], "structure": {"cell": {"a": 31.574, "b": 7.394, "c": 6.751}, "sites": [["C", "4a", 0, 0.1332, 0], ["C", "4a", 0, 0.3296, 0.3521], ["C", "8b", 0.038, 0.281, 0.2634], ["C", "8b", 0.0383, 0.1822, 0.0874], ["C", "8b", 0.0796, 0.1356, 0.9894], ["C", "8b", 0.1368, 0.252, 0.6945], ["C", "8b", 0.1509, 0.3692, 0.5449], ["C", "8b", 0.1646, 0.1228, 0.7716], ["C", "8b", 0.1923, 0.359, 0.4763], ["C", "8b", 0.206, 0.1143, 0.7011], ["C", "8b", 0.2202, 0.2324, 0.5556], ["H", "4a", 0, 0.0578, 0.862], ["H", "4a", 0, 0.4055, 0.4897], ["H", "8b", 0.0678, 0.3209, 0.3307], ["H", "8b", 0.0803, -0.0058, 0.943], ["H", "8b", 0.1063, 0.1622, 0.0883], ["H", "8b", 0.1294, 0.4697, 0.4843], ["H", "8b", 0.1546, 0.0287, 0.8854], ["H", "8b", 0.2024, 0.4513, 0.3606], ["H", "8b", 0.2271, 0.0125, 0.7612], ["H", "8b", 0.2527, 0.2255, 0.5037], ["S", "8b", 0.0842, 0.2813, 0.773]], "relaxed_in": "r²SCAN+rVV10", "starting_structure": "a measured one from the Crystallography Open Database"}, "values": {"mean_charges_e": {"C": -0.06, "H": 0.06, "S": 0.08}, "charges_of_unlike_sites_e": {"C1": -0.04, "C2": -0.03, "C3": -0.04, "C4": -0.02, "C5": -0.09, "C6": -0.21, "C7": -0.04, "C8": -0.03, "C9": -0.05, "C10": -0.04, "C11": -0.05}, "mean_basin_volumes_Å3": {"C": 11.0, "H": 6.4, "S": 25.3}}, "ground_state": {"method": "r²SCAN+rVV10", "program": "our DFT code", "energy_above_hull_meV_per_atom": 143, "magnetic_order": "none"}, "notes_on_the_results": {"notes": ["The remaining notes are on the crystal's structure and ground state.", "Its volume ends 5% smaller than in the measured structure from which it began. The calculation leaves out thermal and zero-point expansion."]}, "run_times": {"this_property": ["Our DFT code, r²SCAN+rVV10 single point with Bader charges (80 atoms, 60 k-points): 54 s on 16 vCPUs (Intel Xeon)."]}}